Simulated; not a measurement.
{"formula": "Ba2Cu3ZnF14", "space_group": "C2/c", "property": "electric field gradients and quadrupole couplings", "method": {"name": "r²SCAN", "program": "dft", "known_error": "In our tests on 74 crystals, none a known magnet or with a U, 83 quadrupole couplings lay typically 10% from the measured ones, but small ones can be far off, and in four salts with nearly degenerate d orbitals Fe's Mössbauer splittings were mostly 1.6 to 3 times too large."}, "notes": ["The gradients are for atoms at rest. Vzz is the tensor's principal value of largest size. A coupling is the size of eQVzz/h, for the isotope's tabulated quadrupole moment Q (Stone, IAEA, INDC(NDS)-0833, 2021). A site's number counts its element's sites in the structure's order.", "The remaining notes are on the crystal's structure and ground state.", "r²SCAN can choose the wrong magnetic order, or give one to a crystal that really has none."], "caution": "Some of these results are doubtful; see the notes after them.", "values": {"sites": {"Ba": {"Vzz_1e21_V_per_m2": 2.86, "asymmetry": 0.95, "isotope": "137Ba", "quadrupole_coupling_size_MHz": 16.3, "highest_NQR_line_MHz": 9.3}, "Cu1": {"Vzz_1e21_V_per_m2": -16.8, "asymmetry": 0.24, "Vzz_axis": "towards a neighbouring F", "isotope": "63Cu", "quadrupole_coupling_size_MHz": 89.5, "highest_NQR_line_MHz": 45.2}, "Cu2": {"Vzz_1e21_V_per_m2": 2.32, "asymmetry": 0.81, "Vzz_axis": "towards a neighbouring F", "isotope": "63Cu", "quadrupole_coupling_size_MHz": 12.3, "highest_NQR_line_MHz": 6.81}, "Zn": {"Vzz_1e21_V_per_m2": 4.2, "asymmetry": 0.63, "isotope": "67Zn", "quadrupole_coupling_size_MHz": 12.4, "highest_NQR_line_MHz": 3.48}, "F1": {"Vzz_1e21_V_per_m2": 11.6, "asymmetry": 0.81}, "F2": {"Vzz_1e21_V_per_m2": 11.3, "asymmetry": 0.54}, "F3": {"Vzz_1e21_V_per_m2": 14.3, "asymmetry": 0.46}, "F4": {"Vzz_1e21_V_per_m2": 11.8, "asymmetry": 0.33}, "F5": {"Vzz_1e21_V_per_m2": 11.8, "asymmetry": 0.24}, "F6": {"Vzz_1e21_V_per_m2": 11.1, "asymmetry": 0.08}, "F7": {"Vzz_1e21_V_per_m2": 11.4, "asymmetry": 0.17}}}, "structure": {"cell": {"a": 13.663, "b": 5.187, "c": 14.285, "beta": 91.36}, "sites": [["Ba", "8f", 0.1904, 0.4431, 0.1195], ["Cu", "4a", 0, 0, 0], ["Cu", "8f", 0.1166, 0.491, 0.3734], ["Zn", "4e", 0, 0.9407, 0.25], ["F", "8f", 0.0085, 0.3989, 0.6631], ["F", "8f", 0.0538, 0.0564, 0.1225], ["F", "8f", 0.0755, 0.305, 0.4815], ["F", "8f", 0.1142, 0.1956, 0.292], ["F", "8f", 0.1236, 0.2113, 0.954], ["F", "8f", 0.1664, 0.2998, 0.7768], ["F", "8f", 0.2455, 0.4261, 0.4151]], "relaxed_in": "r²SCAN", "starting_structure": "a calculated one from the Materials Project"}, "ground_state": {"method": "r²SCAN", "program": "dft", "energy_above_hull_meV_per_atom": 19, "magnetic_order": "antiferromagnetic"}, "notes_on_the_results": {"notes": ["By Löwdin's projections, Cu1's d orbitals hold 9.05 electrons, and dxy + dx²−y² − (dxz + dyz)/2 − dz² is −0.55, with z along the axis of Vzz; Cu2's d orbitals hold 8.83 electrons, and dxy + dx²−y² − (dxz + dyz)/2 − dz² is +0.03, with z along the axis of Vzz. These counts move charge from anions to cations, so they compare only between sites with like neighbours, and to about 0.03 electron. A positive imbalance makes Vzz more positive, but uneven p orbitals, which aren't counted, often outweigh it.", "The gradients are those of the magnetic state, whose order, uneven filling of the orbitals or slight distortion can give a site a gradient or an asymmetry that the structure's symmetry forbids. Where it makes a site's atoms differ, the largest is given. Vzz runs from +2.77 to +2.86 at Ba. An NQR line leaves out the hyperfine field of that order, which would split it.", "Where the asymmetry is near 1, Vzz's sign and axis say little.", "The remaining notes are on the crystal's structure and ground state.", "Started from a learned potential's guess instead, DFT relaxes the crystal into another form, with space group C2/c and 12.95 Å³ per atom, which is 4 meV per atom lower.", "Without a U, the gap in r²SCAN of a compound with moments on an open d shell can be several times too narrow."]}, "run_times": {"this_property": ["r²SCAN single point with electric field gradients (80 atoms, 48 k-points, spin-polarised): 5.9 min on 16 vCPUs (AMD EPYC).", "r²SCAN single point (80 atoms, 48 k-points, spin-polarised): 7.5 min on 16 vCPUs (AMD EPYC).", "Together these used 3.6 vCPU-hours."]}}